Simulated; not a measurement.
{"formula": "SrSn2F11", "space_group": "Cmmm", "property": "electric field gradients and quadrupole couplings", "method": {"name": "r²SCAN", "program": "dft", "known_error": "In our tests on 74 crystals, none a known magnet or with a U, 83 quadrupole couplings lay typically 10% from the measured ones, but small ones can be far off, and in four salts with nearly degenerate d orbitals Fe's Mössbauer splittings were mostly 1.6 to 3 times too large."}, "notes": ["The gradients are for atoms at rest. Vzz is the tensor's principal value of largest size. A coupling is the size of eQVzz/h, for the isotope's tabulated quadrupole moment Q (Stone, IAEA, INDC(NDS)-0833, 2021). A site's number counts its element's sites in the structure's order.", "Spin–orbit coupling is left out, which can move the gradients at and beside Sn. In our tests it moved some heavy elements' by next to nothing, and Bi's in Bi₂Se₃ by over half.", "The gradients are those of the magnetic state, whose order, uneven filling of the orbitals or slight distortion can give a site a gradient or an asymmetry that the structure's symmetry forbids. Where it makes a site's atoms differ, the largest is given. An NQR line leaves out the hyperfine field of that order, which would split it.", "The remaining notes are on the crystal's structure and ground state.", "Where the moments lie on non-metals, the gap in r²SCAN can be far narrower than a hybrid functional's.", "r²SCAN can choose the wrong magnetic order, or give one to a crystal that really has none."], "caution": "The crystal's structure or ground state is in some doubt; see the notes after the results.", "structure": {"cell": {"a": 7.819, "b": 11.157, "c": 5.564}, "sites": [["Sr", "2a", 0, 0, 0], ["Sn", "4f", 0.25, 0.25, 0.5], ["F", "2c", 0.5, 0, 0.5], ["F", "4j", 0, 0.3065, 0.5], ["F", "16r", 0.1865, 0.1342, 0.2555]], "relaxed_in": "r²SCAN", "starting_structure": "a calculated one from the Alexandria database"}, "values": {"sites": {"Sr": {"Vzz_1e21_V_per_m2": -1.02, "asymmetry": 0.47, "Vzz_axis": "along b", "isotope": "87Sr", "quadrupole_coupling_size_MHz": 7.53, "highest_NQR_line_MHz": 1.23}, "Sn": {"Vzz_1e21_V_per_m2": 19.4, "asymmetry": 0.09}, "F1": {"Vzz_1e21_V_per_m2": 47.6, "asymmetry": 0.02}, "F2": {"Vzz_1e21_V_per_m2": 13.0, "asymmetry": 0.48}, "F3": {"Vzz_1e21_V_per_m2": 13.6, "asymmetry": 0.1}}}, "ground_state": {"method": "r²SCAN", "program": "dft", "energy_above_hull_meV_per_atom": 41, "magnetic_order": "ferromagnetic", "kind_of_order_is_decided_in_this_method": false}, "notes_on_the_results": {"notes": ["The remaining notes are on the crystal's structure and ground state.", "The crystal's relaxation moved far from the starting structure.", "The crystal's relaxation began in space group Ibam with 28 atoms in the primitive cell, and ended within 0.03 Å of the higher symmetry of space group Cmmm.", "The magnetic order is undecided, since the lowest states are too close to rank with confidence."]}, "run_times": {"this_property": ["r²SCAN single point with electric field gradients (28 atoms, 96 k-points, spin-polarised): 31 s on 16 vCPUs (AMD EPYC)."]}}